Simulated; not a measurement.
{"series": "Loss of Et from InEtZ2 as a radical, in the gas", "what_changes": "the ligand Z, which stays", "about": "These values are gathered from the members' own records, and the series may have further members that aren't given here. A pair of members is compared in the methods that have both. The methods disagree on it if two put it in opposite orders, each by more than any stated margin, and it's otherwise too close to tell if one is within that margin. Signs are counted likewise. A percentage is null where the mean size is within the margin. Agreement between methods doesn't show that they're right.", "quantities": [{"quantity": "the reaction's enthalpy at 298 K, in kJ/mol", "methods_and_checks": ["Single points, in Gaussian bases, on PBE0-D3(BJ) structures, with shared vibrational and spin–orbit terms. CCSD(T) is in a triple-zeta basis, with MP2's correction to quadruple zeta. A member may never have been made. The check that follows covers only the members that are marked as within it. On 36 measured main-group bond enthalpies (nearly all to H, halogens or alkyls, and none of them to Ga or In), ωB97M-V is off by a mean of 10 kJ/mol (3.1%), and passes the marks that were set beforehand."], "members": [{"member": "InH2Et (Z = H)", "ωB97M-V": 248.1, "PBE0-D3(BJ)": 235.2, "r²SCAN-D4": 218.3, "ωB97M(2)": 251.4, "CCSD(T)": 248.8}, {"member": "InMe2Et (Z = Me)", "ωB97M-V": 245.4, "PBE0-D3(BJ)": 231.0, "r²SCAN-D4": 213.4, "ωB97M(2)": 248.1, "CCSD(T)": 245.8}, {"member": "InEt3 (Z = Et)", "ωB97M-V": 242.4, "PBE0-D3(BJ)": 226.5, "r²SCAN-D4": 208.2, "ωB97M(2)": 244.6, "CCSD(T)": 241.6}, {"member": "InEtCl2 (Z = Cl)", "ωB97M-V": 245.8, "PBE0-D3(BJ)": 232.0, "r²SCAN-D4": 216.1, "ωB97M(2)": 249.6, "CCSD(T)": 247.1}], "agreement": {"margin": 4.0, "all methods": {"on_each_member's_sign": {"agree": 4, "disagree": 0}, "on_each_pair's_order": {"agree": 1, "disagree": 0, "too_close_to_tell": 5}}, "PBE0-D3(BJ) against ωB97M-V": {"on_each_member's_sign": {"agree": 4, "disagree": 0}, "on_each_pair's_order": {"agree": 1, "disagree": 0, "too_close_to_tell": 5}, "mean_difference": -14.3, "mean_absolute_difference_as_percent_of_the_mean_size": 5.8, "mean_absolute_difference_in_changes_between_members_as_percent_of_their_mean_size": null}, "r²SCAN-D4 against ωB97M-V": {"on_each_member's_sign": {"agree": 4, "disagree": 0}, "on_each_pair's_order": {"agree": 1, "disagree": 0, "too_close_to_tell": 5}, "mean_difference": -31.4, "mean_absolute_difference_as_percent_of_the_mean_size": 12.8, "mean_absolute_difference_in_changes_between_members_as_percent_of_their_mean_size": null}, "ωB97M(2) against ωB97M-V": {"on_each_member's_sign": {"agree": 4, "disagree": 0}, "on_each_pair's_order": {"agree": 1, "disagree": 0, "too_close_to_tell": 5}, "mean_difference": 3.0, "mean_absolute_difference_as_percent_of_the_mean_size": 1.2, "mean_absolute_difference_in_changes_between_members_as_percent_of_their_mean_size": null}, "CCSD(T) against ωB97M-V": {"on_each_member's_sign": {"agree": 4, "disagree": 0}, "on_each_pair's_order": {"agree": 1, "disagree": 0, "too_close_to_tell": 5}, "mean_difference": 0.4, "mean_absolute_difference_as_percent_of_the_mean_size": 0.3, "mean_absolute_difference_in_changes_between_members_as_percent_of_their_mean_size": null}}}, {"quantity": "the length of the bond that breaks, in Å", "methods_and_checks": ["Relaxed in PBE0-D3(BJ), in the DFT code. On 33 measured gas-phase bond lengths, PBE0-D3(BJ) is off by a mean of 0.009 Å (0.5%), and passes the marks that were set beforehand."], "members": [{"member": "InH2Et (Z = H)", "PBE0-D3(BJ)": 2.166}, {"member": "InMe2Et (Z = Me)", "PBE0-D3(BJ)": 2.176}, {"member": "InEt3 (Z = Et)", "PBE0-D3(BJ)": 2.179}, {"member": "InEtCl2 (Z = Cl)", "PBE0-D3(BJ)": 2.145}]}]}